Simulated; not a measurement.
{"formula": "YBi(PO4)2", "space_group": "I-4m2", "property": "point defect", "of": {"defect": "Mg on Y's site"}, "method": {"name": "DD-RSH-CAM supercell at one k-point, with the atoms held where r²SCAN left them after a search in PBEsol, and corrected for its size", "program": "VASP 6.6.1, with our DFT code for the band gap and the permittivities, and pydefect 0.10.1 for the correction", "known_error": "Four deep acceptors' levels were 0.4 to 1.2 eV deeper than measured."}, "notes": ["Charges from +1 to −1 were calculated, in a supercell of 72 atoms whose images lie 9.9 Å apart. There, at one mean-value k-point, away from Γ, VASP relaxed eight defect structures with PBEsol, and then, with r²SCAN, the best at each charge that the defect held. A relaxation stops, often at its first step in the second functional, once it is predicted to gain under 4 meV more in the first or 8 meV in the second, and that gain is counted. One that runs out of steps may have up to 50 meV left. The size correction (after Kumagai and Oba) uses a static permittivity of 13.4 to 16.6 by axis.", "Only the nearest neighbours are listed, so longer bonds may be left out.", "In our tests on nine oxides of Zn, Cd or main-group metals, DD-RSH-CAM's gap was always wider than the measured one, by 0.7 eV on average. So this gap may be too wide, and levels may lie nearer one edge or both than is given.", "The remaining notes are on the crystal's structure and ground state.", "With spin–orbit coupling a gap in r²SCAN is usually too narrow, so it needn't be nearer the real one than the gap without."], "caution": "Some of these results are doubtful; see the notes after them.", "values": {"host_band_gap_eV": 7.66, "stable_charges": [0, -1], "further_charges_may_be_stable": true, "transition_levels": [{"charges": "0/-1", "above_valence_band_eV": 1.18, "below_conduction_band_eV": 6.47}]}, "structure": {"cell": {"a": 7.015, "c": 6.11}, "sites": [["Y", "2a", 0, 0, 0], ["Bi", "2c", 0, 0.5, 0.25], ["P", "2b", 0, 0, 0.5], ["P", "2d", 0, 0.5, 0.75], ["O", "8i", 0.1696, 0, 0.6606], ["O", "8i", 0.3247, 0, 0.0966]], "relaxed_in": "r²SCAN", "starting_structure": "a calculated one, made by putting other elements into a structure from the Materials Project or the Crystallography Open Database and relaxing it with the learned potential PET-OMat"}, "ground_state": {"method": "r²SCAN", "program": "our DFT code", "energy_above_hull_meV_per_atom": 22, "magnetic_order": "none"}, "notes_on_the_results": {"notes": ["VASP then ran DD-RSH-CAM on three of the defect's structures and on the perfect cell, with the atoms held. Those are the states that were stable in r²SCAN or might become so, and the hybrid hasn't tested any other charge. The valence-band top is the perfect cell's highest level, moved by r²SCAN's step from its k-point to the true top, and the gap of 7.7 eV is DD-RSH-CAM's by our DFT code. These values leave out spin–orbit coupling, which narrows the ground state's gap by 1.26 eV. DD-RSH-CAM's share of exact exchange falls from 100% at short range to 28% at long range, which is the inverse of the crystal's electronic permittivity, and is half way between at 0.3 Å.", "As the Fermi level rises through the gap, the defect's charge goes from 0 to −1. (0/−1) lies 1.18 eV above the valence-band top and 6.47 eV below the conduction-band bottom. No positive state was found to be stable in the gap (but no starting structure put a second hole into the first one's distortion).", "Counting from the valence-band top, the study from r²SCAN's energies, in HSE06's gap of 6.2 eV, has (0/−1) at 0.87 eV. That puts (0/−1) 5.37 eV below HSE06's conduction-band bottom. That study's energy at a charge of 0 isn't plain r²SCAN's, whose self-interaction tends to spread a carrier. The trapped hole's energy is taken from its orbital, as calculated in the same structure without that carrier.", "At a charge of −1, it has 8 O at 2.32 to 2.36 Å, where Y had 8 O at 2.35 to 2.39 Å. At a charge of 0, with one unpaired electron and 88% of the atoms' spin on two O, it has 7 O at 2.15 to 2.43 Å, where Y had 8 O at 2.35 to 2.39 Å (of which 1 O is now 2.74 Å away), and lies 0.3 Å off the site.", "At a charge of 0, DD-RSH-CAM leaves a force of 1.4 eV/Å, net of any in the perfect cell, on an atom, so that state might gain up to some tenths of an eV by relaxing. With self-interaction taken out, the study in r²SCAN traps a hole 0.87 eV from the valence-band top, at a charge of 0. Methods can differ by half an eV or more on such a carrier, even on one structure.", "The remaining notes are on the crystal's structure and ground state.", "Without spin–orbit coupling, a wide gap in r²SCAN of an oxide of Bi is typically within about 10% of the measured edge of absorption."]}, "run_times": {"this_property": ["Our DFT code, r²SCAN DFPT permittivity and Born charges with their ground state (12 atoms, 4×4×4 k-mesh, further k-points of its own for the field's response): 25 s on 4 vCPUs (AMD EPYC).", "Our DFT code, RPA@r²SCAN dielectric matrix at one q-point with its ground state (12 atoms, 4 k-points, 627 empty bands, 150 eV screening cutoff): 8 s on 16 vCPUs (AMD EPYC).", "Our DFT code, DD-RSH-CAM single point (12 atoms, 32 k-points): 19 s on 16 vCPUs (Intel Xeon).", "Our DFT code, DD-RSH-CAM's screened stand-in single point with band energies (12 atoms, 32 k-points, bands at 2 k-points): 32 s on 16 vCPUs (Intel Xeon).", "Our DFT code, r²SCAN single point (12 atoms, 4×4×4 k-mesh): 8 s on 4 vCPUs (AMD EPYC).", "Our DFT code, HSE06 single point with band energies (12 atoms, 32 k-points, bands at 2 k-points): 12 s on 16 vCPUs (AMD EPYC).", "Our DFT code, r²SCAN single point with band energies (12 atoms, 5×5×5 k-mesh, bands at 4 k-points): 9 s on 4 vCPUs (Intel Xeon).", "Our DFT code, r²SCAN DFPT Γ-point phonons, permittivity and Born charges with their ground state (12 atoms, 4×4×4 k-mesh, further k-points of its own for the field's response): 21 s on 16 vCPUs (AMD EPYC).", "pydefect, finite-size charge corrections, 15 runs: 1 to 3 s each on 4 vCPUs, summing to 33 s.", "Its runs, timed or not, include those on the perfect crystal, and the semilocal search for the defect's structures."]}}